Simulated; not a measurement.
{"formula": "SrLaCuSe3", "space_group": "P2_1/m", "property": "effective masses", "method": {"name": "r²SCAN+rVV10 without spin–orbit coupling or phonons, as the bare bands' conductivity masses, averaged over each edge's carriers at 300 K", "program": "The DFT code and BoltzTraP2 26.3.1"}, "notes": ["A carrier's mass is the harmonic mean over directions.", "The distance to the next band is the least at one k-point, among the states within 0.1 eV of the edge.", "Values are capped at 50 mₑ. A heavier mass is only rough, and the interpolation's noise can make it far too light.", "Coordinates of k are in the reciprocal axes of the conventional cell.", "The remaining notes are on the crystal's structure and ground state.", "r²SCAN+rVV10 puts Cu's and Ag's filled d levels too high, so such a compound's gap is typically 0.6 to 1.1 eV too narrow, and can close."], "caution": "Some of these results are doubtful; see the notes after them.", "structure": {"cell": {"a": 8.827, "b": 4.16, "c": 9.044, "beta": 101.01}, "sites": [["Sr", "2e", 0.1731, 0.25, 0.2295], ["La", "2e", 0.6681, 0.25, 0.1779], ["Cu", "2e", 0.0793, 0.25, 0.5815], ["Se", "2e", 0.0997, 0.25, 0.8594], ["Se", "2e", 0.5783, 0.25, 0.8336], ["Se", "2e", 0.7949, 0.25, 0.5013]], "relaxed_in": "r²SCAN+rVV10", "starting_structure": "a calculated one from the Alexandria database"}, "values": {"electron_mass_mₑ": 0.56, "electron_masses_by_direction_mₑ": {"along b": 0.37, "at 2° from a": 0.42, "at 2° from the normal to the ab plane": 3.8}, "electron_density_of_states_mass_mₑ": 0.77, "effective_density_of_conduction_states_at_300_K_per_cm3": 1.7e+19, "conduction_bottom_at": "Γ", "distance_to_the_next_conduction_band_eV": 0.5, "hole_mass_mₑ": 1.2, "hole_masses_by_direction_mₑ": {"along b": 0.42, "at 3° from the normal to the ab plane": 40, "at 3° from a": "over 50"}, "hole_density_of_states_mass_mₑ": 4.6, "effective_density_of_valence_states_at_300_K_per_cm3": 2.5e+20, "valence_top_at": "zone-boundary point k = (0, 0, 0.5)", "distance_to_the_next_valence_band_eV": 0.12}, "ground_state": {"method": "r²SCAN+rVV10", "program": "dft", "energy_above_hull_meV_per_atom": 47, "magnetic_order": "none"}, "notes_on_the_results": {"notes": ["The valence band comes within 0.02 eV of its top at Γ too.", "Holes, whose edge lies at the zone-boundary point k = (0, 0, 0.5): 0.42 mₑ along b, 39.6 at 3° from the normal to the ab plane and 75 at 3° from a, with a harmonic mean of 1.23. Their band comes within 0.02 eV of that edge at Γ, where the gap counts as direct. Their density-of-states mass, with all bands and valleys, is 4.59 mₑ. At the edge's own wavevector, the next band lies 0.28 eV lower. Among the states within 0.1 eV of the edge, that vertical distance falls to about 0.12 eV.", "The gap of these bands, 0.85 eV, is well under HSE06's with spin–orbit coupling, 1.45, so their edges may be other states than the real ones, or have other shapes.", "The remaining notes are on the crystal's structure and ground state.", "The crystal lies 47 meV per atom above another structure of this formula, one built by analogy with a form of SrLaCuS₃, in space group Pnma."], "on_the_method": {"known_error": "These bands' gap is far from HSE06's, which our tests don't cover, and a light band's mass can then be off by a factor of two or more."}}, "run_times": {"this_property": ["r²SCAN+rVV10 single point with band energies, 6 runs (12 atoms, 72 k-points): from 8 s (bands at 48 k-points) to 26 s (bands at 254 k-points) on 16 vCPUs, summing to 1.7 min.", "r²SCAN+rVV10 single point with band energies (12 atoms, 72 k-points, bands at 1 k-point): 15 s on 4 vCPUs (AMD EPYC).", "BoltzTraP2, band interpolation and Boltzmann transport (12 atoms, 3 bands, 495 irreducible k-points): 15 s on 4 vCPUs (AMD EPYC).", "Together these used 29 vCPU-minutes."]}}